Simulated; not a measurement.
{"formula": "Ag2BeGeO4", "space_group": "I-4", "property": "Pockels effect", "method": {"name": "r²SCAN perturbation theory for χ⁽²⁾, the Raman tensors, the Born charges and the vibrations at Γ, in a clamped cell at 0 K and at low optical frequency", "program": "The DFT code, with our own scripts for combining those by Veithen, Gonze and Ghosez's formula", "known_error": "In our tests on three crystals whose gaps in r²SCAN are under 1.5 eV, CdSe's r was 0.9 times the measured one, GaAs's 1.4 times, and CuCl's had the wrong sign."}, "notes": ["r is in Voigt's notation, with x, y and z along a, b and c. Symmetry gives the entries that aren't listed, and all change sign in the inverted crystal.", "Each largest value is over all polarisations of the light and directions of the field. The field's sense, which isn't given, is the one that makes r positive, and its parts' signs follow that.", "A field E changes the refractive index n by −n³rE/2.", "The remaining notes are on the crystal's structure and ground state.", "r²SCAN puts Cu's and Ag's filled d levels too high, so such a compound's gap is typically 0.8 to 1.5 eV too narrow, and can close."], "structure": {"cell": {"a": 4.955, "c": 7.67}, "sites": [["Ag", "2a", 0, 0, 0], ["Ag", "2c", 0, 0.5, 0.25], ["Be", "2b", 0, 0, 0.5], ["Ge", "2d", 0, 0.5, 0.75], ["O", "8g", 0.134, 0.2408, 0.6194]], "relaxed_in": "r²SCAN", "starting_structure": "a calculated one from the Alexandria database"}, "values": {"largest_r_pm_per_V": 5.28, "largest_n3r_pm_per_V": 48.5, "largest_n3r_over_the_permittivity_along_the_field_pm_per_V": 4.16, "of_the_largest_r": {"light_polarised": "at θ = 90° from z and φ = −34° from x", "field": "along c", "electrons_part_pm_per_V": 2.86, "ions_part_pm_per_V": 2.42, "clamped_permittivity_along_the_field": 12.2, "vibrations_that_give_most": [{"frequency_cm-1": 87, "part_pm_per_V": 1.93, "kinetic_energy": "45% on Ag, 28% on Ge and 24% on O"}]}, "of_the_largest_n3r_over_the_permittivity": {"light_polarised": "at θ = 63° from z and φ = −35° from x", "field": "at θ = 48° from z and φ = −38° from x", "refractive_index": 2.087, "r_pm_per_V": 4.9, "electrons_part_pm_per_V": 3.31, "ions_part_pm_per_V": 1.59, "clamped_permittivity_along_the_field": 10.7, "vibrations_that_give_most": [{"frequency_cm-1": 87, "part_pm_per_V": 1.02, "kinetic_energy": "45% on Ag, 28% on Ge and 24% on O"}]}, "r_pm_per_V": {"r63": 4.92, "r41": 3.33, "r13": -1.92, "r51": -1.06}, "electrons_parts_pm_per_V": {"r63": 2.81, "r41": 2.91, "r13": -0.66, "r51": -0.68}, "ions_parts_pm_per_V": {"r63": 2.11, "r41": 0.42, "r13": -1.26, "r51": -0.38}, "refractive_indices_for_light_polarised": {"across c": 2.094, "along c": 2.058}}, "ground_state": {"method": "r²SCAN", "program": "dft", "energy_above_hull_meV_per_atom": 19, "magnetic_order": "none"}, "notes_on_the_results": {"notes": ["The electrons' response keeps r²SCAN's own gap, which is about 1.1 eV on its k-mesh, though a mesh can miss the band edges. The cell is clamped, as above its acoustic resonances, so the part that a piezoelectric strain adds is left out.", "The product n³r is largest for about the same light and field as r."]}, "run_times": {"this_property": ["r²SCAN DFPT Raman tensors and χ⁽²⁾ with their ground state (8 atoms, 5×5×5 k-mesh, 8×8×8 k-mesh for the density and further k-points of its own for the field's response): 2.2 min on 16 vCPUs (AMD EPYC).", "r²SCAN DFPT Γ-point phonons, permittivity and Born charges with their ground state (8 atoms, 245 k-points, further k-points of its own for the field's response): 74 s on 4 vCPUs (AMD EPYC 9R45).", "Together these used 40 vCPU-minutes."]}}